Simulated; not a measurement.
{"formula": "Ru2Pt", "space_group": "I4/mmm", "property": "orbital make-up of the electronic states", "method": {"name": "r²SCAN, with Löwdin's projections of the states", "program": "our DFT code", "known_error": "In our tests on 61 crystals, our DFT code and VASP agreed within 0.05 eV on a centre and 1 point on a share nine times in ten, but another choice of orbitals often changes a share by 10 to 60% of itself, and typically moves a centre by 0.1 eV, or by 0.3 for an early metal's d and 0.7 for a metal's p."}, "notes": ["Our DFT code projects the states on free atoms' orbitals, made orthogonal by Löwdin's method, and our own script averages over energy, so counts and shares are approximate.", "A shell's centre is the mean energy of the middle 80% of its filled states, over all its element's atoms, and its marks are the means around their 10% and 90% points. Its count includes its share of the bonds, so a formally empty shell has one too.", "Energies are from the Fermi level, and states are counted down to −12 eV. A shell may have gaps between its marks, so its centre is a mean and needn't be a level. Weight in a distant band can pull a mark far out, and the centre too.", "Densities of states are of both spins, and are converged to about 5%, except beside narrow peaks and in dips. Those at the Fermi level are averaged over about 0.1 eV, so beside a steep edge they take in its tail.", "The rest of the states lies in shells that aren't named, such as most elements' outer s, or in no orbital, as between the atoms. Most metals' empty p shells aren't projected on, so their neighbours' counts and shares take in part of that weight.", "These states are calculated without spin–orbit coupling, which would split Pt 5d."], "values": {"filled_shells": {"Ru 4d": {"electrons_per_atom": 7.1, "centre_eV": -3.21, "lower_mark_eV": -5.9, "upper_mark_eV": -0.7}, "Pt 5d": {"electrons_per_atom": 8.8, "centre_eV": -3.98, "lower_mark_eV": -6.3, "upper_mark_eV": -1.3}}, "states_at_the_fermi_level_per_eV_per_atom": 0.81, "mean_states_per_eV_per_atom_in_ranges_from_the_fermi_level": {"−1.5 to 0 eV": 0.97, "−0.3 to 0 eV": 0.79, "0 to 0.3 eV": 0.92, "0 to 1.5 eV": 1.12}, "shares_at_the_fermi_level_percent": {"Ru 4d": 74, "Pt 5d": 18, "the rest": 8}, "states_at_the_fermi_level_per_eV_per_atom_of_its_element": {"Ru 4d": 0.91, "Pt 5d": 0.44}}, "structure": {"cell": {"a": 2.703, "c": 11.586}, "sites": [["Ru", "4e", 0, 0, 0.3248], ["Pt", "2a", 0, 0, 0]], "relaxed_in": "r²SCAN", "starting_structure": "a calculated one from the Alexandria database"}, "ground_state": {"method": "r²SCAN", "program": "our DFT code", "energy_above_hull_meV_per_atom": 9, "magnetic_order": "none"}, "notes_on_the_results": {"notes": ["Within 1.5 eV of the Fermi level the density of states, per eV and atom and averaged over about 0.1 eV, is highest (1.45) at +0.85 eV. Within 1.5 eV of the Fermi level it is lowest (0.76) at −0.10 eV."]}, "run_times": {"this_property": ["Our DFT code, r²SCAN single point with density of states (3 atoms, 13×13×13 k-mesh, 25×25×25 k-mesh for the density of states): 24 s on 4 vCPUs (AMD EPYC)."]}}